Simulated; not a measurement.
{"formula": "CuNbS2", "space_group": "P6_3/mmc", "property": "orbital make-up of the electronic states", "method": {"name": "r²SCAN, with Löwdin's projections of the states", "program": "our DFT code", "known_error": "In our tests on 61 crystals, our DFT code and VASP agreed within 0.05 eV on a centre and 1 point on a share nine times in ten, but another choice of orbitals often changes a share by 10 to 60% of itself, and typically moves a centre by 0.1 eV, or by 0.3 for an early metal's d and 0.7 for a metal's p."}, "notes": ["Our DFT code projects the states on free atoms' orbitals, made orthogonal by Löwdin's method, and our own script averages over energy, so counts and shares are approximate.", "A shell's centre is the mean energy of the middle 80% of its filled states, over all its element's atoms, and its marks are the means around their 10% and 90% points. Its count includes its share of the bonds, so a formally empty shell has one too.", "Energies are from the valence-band top, and states are counted down to −12 eV, or −17 for Nb 4d and S 3p. A shell may have gaps between its marks, so its centre is a mean and needn't be a level. Weight in a distant band can pull a mark far out, and the centre too.", "The shares of the highest filled and the lowest empty state are means over any states that are degenerate with them. Those within 0.3 eV can differ, since a flatter band nearby can outweigh that state.", "The remaining notes are on the crystal's structure and ground state.", "r²SCAN puts Cu's and Ag's filled d levels too high, so such a compound's gap is typically 0.6 to 1.1 eV too narrow, and can close."], "caution": "Some of these results are doubtful; see the notes after them.", "structure": {"cell": {"a": 3.353, "c": 14.755}, "sites": [["Cu", "2a", 0, 0, 0], ["Nb", "2c", "1/3", "2/3", 0.25], ["S", "4e", 0, 0, 0.1451]], "relaxed_in": "r²SCAN", "starting_structure": "a calculated one from the Alexandria database"}, "values": {"filled_shells": {"Cu 3d": {"electrons_per_atom": 9.7, "centre_eV": -2.71, "lower_mark_eV": -4.2, "upper_mark_eV": -2.0}, "Nb 4d": {"electrons_per_atom": 4.2, "centre_eV": -3.17, "lower_mark_eV": null, "upper_mark_eV": -0.6}, "S 3p": {"electrons_per_atom": 4.5, "centre_eV": -4.49, "lower_mark_eV": -6.5, "upper_mark_eV": -2.2}}, "shares_within_0.3_eV_of_the_valence_band_top_percent": {"Nb 4d": 79, "S 3p": 14, "Cu 3d": 2, "the rest": 5}, "shares_within_0.3_eV_of_the_conduction_band_bottom_percent": {"Nb 4d": 40, "S 3p": 13, "Cu 3d": 5, "the rest": 42}, "shares_of_the_highest_filled_state_percent": {"Nb 4d": 82, "S 3p": 13, "Cu 3d": 2, "the rest": 3}, "shares_of_the_lowest_empty_state_percent": {"Nb 4d": 37, "S 3p": 12, "Cu 3d": 6, "the rest": 45}}, "ground_state": {"method": "r²SCAN", "program": "our DFT code", "energy_above_hull_meV_per_atom": 86, "magnetic_order": "none"}, "notes_on_the_results": {"notes": ["Part of Nb 4d lies far down, among the s bands, which pull its lower mark down to −9.3 eV, so that isn't given as a value.", "The rest of the states lies in shells that aren't named, such as most elements' outer s, or in no orbital, as between the atoms. At the conduction-band bottom it is so large that the named shells are a poor description. Most metals' empty p shells aren't projected on, so their neighbours' counts and shares take in part of that weight."]}, "run_times": {"this_property": ["Our DFT code, r²SCAN single point with density of states (8 atoms, 300 k-points, 1,444-point k-mesh for the density of states): 9 s on 16 vCPUs (AMD EPYC)."]}}